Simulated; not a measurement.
{"material": "amorphous Si₈₄Mg₁₆ oxynitride with 69% N", "nominal_atomic_percent": {"Mg": 6.76, "N": 39.86, "O": 17.91, "Si": 35.47}, "how_its_cells_were_made": "The learned potential PET-MAD-S 1.6 cooled 6 melts of about 100 atoms (starting temperature 3900 to 4100 K) at 85 to 91 K/ps, with its pressure corrected to DFT's, to 45% of their starting temperature, and then to 300 K in a few ps. VASP, in r²SCAN+rVV10 without spin, then relaxed each glass's atoms and volume at 0 K. Springs kept the hot anions from pairing. So fast a quench leaves more disorder than a real glass has, and the composition may really crystallise or unmix.", "cell": "Number 4 of 6. One cell's values scatter about the glass's.", "atoms_in_the_cell": {"Mg": 7, "N": 40, "O": 17, "Si": 35}, "structure": {"method": "A learned potential's quench, last relaxed in r²SCAN+rVV10 by our DFT code.", "cubic_cell_side_angstrom": 10.456, "positions_angstrom": {"Mg": [[8.99, 8.52, 6.44], [6.23, 1.67, 4.55], [6.28, 1.77, 0.26], [0.23, 6.44, 4.5], [5.6, 6.02, 4.32], [1.64, 2.63, 3.08], [7.48, 1.75, 7.26]], "N": [[8.84, 9.79, 8.02], [3.63, 6.68, 4.73], [0.5, 9.41, 2.27], [3.23, 9.26, 2.48], [10.16, 9.87, 4.97], [9.38, 1.55, 6.57], [6.91, 1.11, 2.23], [0.49, 7.68, 6.12], [5.67, 6.61, 8.52], [4.68, 0.57, 3.79], [4.19, 8.31, 10.06], [1.99, 1.26, 1.54], [1.64, 2.56, 7.48], [5.25, 8.39, 6.37], [5.9, 10.08, 8.61], [3.89, 0.57, 6.5], [0.93, 7.16, 0.61], [2.61, 4.44, 3.33], [0.49, 6.26, 8.45], [2.51, 2.92, 9.99], [1.5, 5.15, 5.95], [10.39, 1.36, 9.28], [4.52, 0.64, 0.64], [9.64, 7.06, 2.86], [7.85, 5.0, 1.95], [2.98, 7.26, 7.44], [8.98, 2.63, 1.03], [2.71, 9.08, 5.18], [8.04, 10.4, 0.16], [1.14, 10.36, 7.13], [5.83, 9.07, 1.71], [4.37, 4.23, 0.85], [0.18, 2.99, 4.85], [3.96, 6.75, 2.09], [3.0, 5.76, 9.55], [7.83, 2.94, 3.97], [9.58, 1.12, 3.32], [8.33, 5.28, 9.57], [6.1, 6.39, 0.63], [3.08, 0.46, 9.12]], "O": [[2.01, 0.8, 4.07], [9.79, 4.24, 7.17], [7.74, 2.04, 9.17], [7.07, 6.93, 3.76], [6.66, 3.69, 0.34], [7.77, 7.17, 6.87], [4.6, 3.96, 8.38], [6.63, 0.36, 6.06], [0.17, 4.02, 9.59], [6.18, 2.96, 6.43], [3.88, 4.04, 5.73], [8.27, 9.29, 2.81], [9.05, 5.31, 4.54], [7.65, 8.0, 9.65], [5.76, 5.57, 6.24], [1.58, 7.24, 3.27], [5.36, 4.7, 2.94]], "Si": [[8.26, 4.15, 0.55], [0.46, 7.68, 2.07], [4.01, 7.03, 8.88], [0.72, 3.6, 6.43], [9.09, 3.74, 4.59], [7.3, 9.99, 1.71], [8.29, 2.01, 2.59], [5.45, 10.1, 6.88], [1.03, 2.7, 9.13], [6.07, 4.83, 1.41], [7.65, 9.54, 9.15], [1.08, 9.23, 5.83], [9.69, 9.86, 3.28], [3.12, 7.68, 3.23], [6.21, 7.01, 6.97], [8.9, 1.46, 10.17], [4.47, 9.98, 9.66], [3.66, 4.18, 9.76], [5.12, 4.08, 6.81], [9.92, 1.22, 5.03], [2.51, 0.87, 7.54], [3.66, 7.89, 5.99], [7.0, 6.53, 9.65], [2.96, 1.38, 0.18], [5.03, 7.65, 1.04], [4.67, 10.26, 2.27], [8.28, 6.2, 3.08], [1.89, 10.35, 2.47], [1.39, 6.59, 7.05], [1.44, 6.33, 9.85], [3.8, 4.98, 2.25], [9.74, 5.04, 8.62], [2.9, 5.05, 4.9], [10.04, 0.5, 7.76], [3.42, 0.21, 4.83]]}}, "density": {"method": "The volume that VASP's r²SCAN+rVV10 gave after the learned potential's quench.", "known_error": "It was 4% from the measured density (root mean square) in 45 oxide glasses and dense films.", "g_per_cm3": 2.88}, "thermal_conductivity": {"method": "Calculated by the harmonic theory of Allen and Feldman, in r²SCAN+rVV10 without spin, by our plane-wave PAW DFT code. That relaxed the cell's atoms again at its volume, to 0.003 eV/Å, and found its force constants by perturbation theory, at 500 eV and Γ. They were interpolated to 4×4×4 wavevectors, with the long-ranged forces of the Born charges. A mode's diffusivity sums its couplings to the others by the heat flux, and we gave that sum's delta function a Gaussian's standard deviation of 1.7 meV, which is four spacings of the lower half of the modes. The modes have Bose–Einstein statistics, and the structure is frozen at every temperature. Anharmonicity, the long free paths of sound waves, any electrons' heat and a film's interfaces are left out.", "known_error": "It usually reads low, and it failed its check on films. For about 55 bulk oxide glasses at room temperature, it gave a median 0.8 of the measured value, and 0.65 to 1.1 for eight in ten. About a quarter of those were measured as diffusivities, which we multiplied by our own heat capacities. For 19 oxide and nitride films the median was 0.8 too, but that range was 0.5 to 1.6, and it predicted the changes between one laboratory's films no better than assuming none. In–Zn and In–Ga–Zn oxides read 0.45 to 0.75, and no oxide of Hf or Zr could be checked. Other temperatures are nearly unchecked, and the cold values can be much lower still, as Si₃N₄'s was at 100 K.", "at_300_k_w_per_m_k": 1.19, "along_x_y_and_z_at_300_k_w_per_m_k": [1.18, 1.14, 1.24], "by_temperature_w_per_m_k": {"100 K": 0.447, "150 K": 0.713, "200 K": 0.917, "250 K": 1.07, "300 K": 1.19, "400 K": 1.34, "500 K": 1.43, "600 K": 1.49}}, "dielectric_response": {"method": "Perturbation theory in r²SCAN+rVV10 by our DFT code, on a shifted 2×2×2 mesh, with the ions' part from the harmonic modes at Γ. One soft mode can dominate that part in a cell.", "known_error": "These weren't themselves checked against measurements. In 356 oxide cells both constants were a median 2% above those of a method in VASP, whose static constant erred by about 25% against measured oxides. That one was 1.6 to 1.8 times too high for five of nine films with much La or Zr, and only 0.4 to 0.6 of the four highest measured constants, those of Nb₂O₅, SrTa₂O₆, LaLuO₃ and a bismuth borate.", "electronic_dielectric_constant": 3.59, "static_dielectric_constant": 8.29, "mean_born_charges_e": {"Mg": 2.11, "N": -2.34, "O": -1.94, "Si": 3.19}}, "run_times": ["r²SCAN+rVV10 relaxation, perturbation theory with a field and Allen–Feldman sums in our DFT code (99 atoms): 365 s on 16 vCPUs (AMD EPYC)."]}